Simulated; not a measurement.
{"formula": "AcRuAsH", "space_group": "P4/nmm", "property": "Bader charges", "method": {"name": "r²SCAN, with Bader's analysis of the density", "program": "our DFT code", "known_error": "In our tests on over 100 crystals, our DFT code's and VASP's mean charges of an element differed by 0.01 e in the median, and by about 0.3 e at most, in perchlorates, where our DFT code's match a calculation with all the electrons."}, "notes": ["A Bader charge is not an oxidation state: in a salt it's usually smaller, and in an alloy it also counts how the atoms share the space.", "Our own script averages the atoms' charges, and gives any maximum of the density on a bond between two like atoms of a non-metal or metalloid to those atoms.", "Electrons between the atoms, as in an electride, count as an atom's unless the density has a maximum there.", "The values leave out spin–orbit coupling."], "structure": {"origin_choice": 2, "cell": {"a": 4.231, "c": 8.301}, "sites": [["Ac", "2c", 0.25, 0.25, 0.321], ["Ru", "2a", 0.75, 0.25, 0], ["As", "2c", 0.25, 0.25, 0.8486], ["H", "2b", 0.75, 0.25, 0.5]], "relaxed_in": "r²SCAN", "starting_structure": "a calculated one from the Alexandria database"}, "values": {"mean_charges_e": {"Ac": 1.8, "Ru": -0.36, "As": -0.69, "H": -0.75}, "mean_basin_volumes_Å3": {"Ac": 24.5, "Ru": 17.8, "As": 21.7, "H": 10.3}}, "ground_state": {"method": "r²SCAN", "program": "our DFT code", "energy_above_hull_meV_per_atom": 36, "magnetic_order": "none"}, "run_times": {"this_property": ["Our DFT code, r²SCAN single point with Bader charges (8 atoms, 576 k-points): 49 s on 4 vCPUs (Intel Xeon)."]}}